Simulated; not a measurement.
{"formula": "ScTi3Pd12", "space_group": "P4/mmm", "property": "Bader charges", "method": {"name": "r²SCAN, with Bader's analysis of the density", "program": "our DFT code", "known_error": "In our tests on over 100 crystals, our DFT code's and VASP's mean charges of an element differed by 0.01 e in the median, and by about 0.3 e at most, in perchlorates, where our DFT code's match a calculation with all the electrons."}, "notes": ["Sites are numbered by element in the order of the structure's list, and are given only where an element's atoms differ by 0.05 e or more.", "A Bader charge is not an oxidation state: in a salt it's usually smaller, and in an alloy it also counts how the atoms share the space.", "Our own script averages the atoms' charges, and gives any maximum of the density on a bond between two like atoms of a non-metal or metalloid to those atoms.", "Electrons between the atoms, as in an electride, count as an atom's unless the density has a maximum there."], "structure": {"cell": {"a": 3.912, "c": 15.647}, "sites": [["Sc", "1a", 0, 0, 0], ["Ti", "1b", 0, 0, 0.5], ["Ti", "2g", 0, 0, 0.2493], ["Pd", "1c", 0.5, 0.5, 0], ["Pd", "1d", 0.5, 0.5, 0.5], ["Pd", "2h", 0.5, 0.5, 0.2538], ["Pd", "4i", 0, 0.5, 0.1309], ["Pd", "4i", 0, 0.5, 0.3769]], "relaxed_in": "r²SCAN", "starting_structure": "a calculated one from the Alexandria database"}, "values": {"mean_charges_e": {"Sc": 1.66, "Ti": 1.59, "Pd": -0.53}, "charges_of_unlike_sites_e": {"Pd1": -0.61, "Pd2": -0.51, "Pd3": -0.51, "Pd4": -0.55, "Pd5": -0.52}, "mean_basin_volumes_Å3": {"Sc": 9.9, "Ti": 9.6, "Pd": 16.7}}, "ground_state": {"method": "r²SCAN", "program": "our DFT code", "energy_above_hull_meV_per_atom": 0, "magnetic_order": "none"}, "run_times": {"this_property": ["Our DFT code, r²SCAN single point with Bader charges (16 atoms, 864 k-points): 27 s on 16 vCPUs (Intel Xeon)."]}}